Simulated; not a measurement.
{"formula": "Zr2V4Si3C3", "space_group": "C2/c", "property": "Bader charges", "method": {"name": "r²SCAN, with Bader's analysis of the density", "program": "our DFT code", "known_error": "In our tests on over 100 crystals, our DFT code's and VASP's mean charges of an element differed by 0.01 e in the median, and by about 0.3 e at most, in perchlorates, where our DFT code's match a calculation with all the electrons."}, "notes": ["A Bader charge is not an oxidation state: in a salt it's usually smaller, and in an alloy it also counts how the atoms share the space.", "Our own script averages the atoms' charges, and gives any maximum of the density on a bond between two like atoms of a non-metal or metalloid to those atoms.", "Electrons between the atoms, as in an electride, count as an atom's unless the density has a maximum there."], "values": {"mean_charges_e": {"Zr": 1.64, "V": 1.22, "Si": -0.9, "C": -1.82}, "mean_basin_volumes_Å3": {"Zr": 13.1, "V": 9.0, "Si": 17.6, "C": 11.1}}, "structure": {"cell": {"a": 8.997, "b": 5.194, "c": 13.076, "beta": 103.82}, "sites": [["Zr", "8f", 0.0398, 0.0803, 0.8831], ["V", "8f", 0.1117, 0.4093, 0.0817], ["V", "8f", 0.2252, 0.4218, 0.4183], ["Si", "4e", 0, 0.4292, 0.25], ["Si", "8f", 0.2424, 0.1563, 0.2507], ["C", "4c", 0.25, 0.25, 0], ["C", "8f", 0.0858, 0.2568, 0.4999]], "relaxed_in": "r²SCAN", "starting_structure": "a calculated one from the Open Quantum Materials Database"}, "ground_state": {"method": "r²SCAN", "program": "our DFT code", "energy_above_hull_meV_per_atom": 44, "magnetic_order": "none"}, "run_times": {"this_property": ["Our DFT code, r²SCAN single point with Bader charges (24 atoms, 300 k-points): 28 s on 16 vCPUs (AMD EPYC)."]}}